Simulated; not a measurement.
{"formula": "CsInAl2Cl8", "space_group": "R-3", "property": "effective masses", "method": {"name": "r²SCAN+rVV10 without spin–orbit coupling or phonons, as the bare bands' conductivity masses, averaged over each edge's carriers at 300 K", "program": "The DFT code and BoltzTraP2 26.3.1", "known_error": "We have no test on bands as narrow as its holes', whose masses depend strongly on the functional, and whose real carriers often hop as small polarons, while in our tests the electrons' masses of 12 semiconductors were 8% off HSE06's."}, "notes": ["A carrier's mass is the harmonic mean over directions.", "The distance to the next band is the least at one k-point, among the states within 0.1 eV of the edge.", "Spin–orbit coupling on its heavy atoms can change the masses markedly.", "Coordinates of k are in the reciprocal axes of the conventional cell.", "The remaining notes are on the crystal's structure and ground state.", "The gap of a halide in r²SCAN+rVV10 is typically 25 to 35% too narrow, by our tests."], "structure": {"cell": {"a": 6.695, "c": 27.836}, "sites": [["Cs", "3a", 0, 0, 0], ["In", "3b", 0, 0, 0.5], ["Al", "6c", 0, 0, 0.2559], ["Cl", "6c", 0, 0, 0.333], ["Cl", "18f", 0.0047, 0.4011, 0.4367]], "relaxed_in": "r²SCAN+rVV10", "starting_structure": "a calculated one from the Alexandria database"}, "values": {"electron_mass_mₑ": 0.74, "electron_masses_by_direction_mₑ": {"in the ab plane": 0.67, "along c": 0.95}, "electron_density_of_states_mass_mₑ": 0.71, "effective_density_of_conduction_states_at_300_K_per_cm3": 1.5e+19, "conduction_bottom_at": "zone-boundary point k = (0, 0, 1.5)", "distance_to_the_next_conduction_band_eV": 0.6, "hole_mass_mₑ": 11, "hole_masses_by_direction_mₑ": {"in the ab plane": 8.7, "along c": 30}, "hole_density_of_states_mass_mₑ": 15, "effective_density_of_valence_states_at_300_K_per_cm3": 1.5e+21, "valence_top_at": "near k = (0.05, 0.14, 1.33)", "distance_to_the_next_valence_band_eV": 1.16}, "ground_state": {"method": "r²SCAN+rVV10", "program": "dft", "energy_above_hull_meV_per_atom": 10, "magnetic_order": "none"}, "run_times": {"this_property": ["r²SCAN+rVV10 single point with band energies, 5 runs (12 atoms, 32 k-points): from 7 s (bands at 79 k-points) to 63 s (bands at 320 k-points) on 16 vCPUs, summing to 1.7 min.", "r²SCAN+rVV10 single point with band energies (12 atoms, 32 k-points, bands at 1 k-point): 10 s on 4 vCPUs (Intel Xeon).", "BoltzTraP2, band interpolation and Boltzmann transport (12 atoms, 2 bands, 290 irreducible k-points): 4 s on 4 vCPUs (Intel Xeon).", "Together these used 29 vCPU-minutes."]}}